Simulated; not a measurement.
{"formula": "CoFeP2O7", "space_group": "P1", "property": "band gap", "method": {"name": "HSE06, without phonons or spin–orbit coupling", "program": "dft", "known_error": "In our tests on 44 magnetic insulators of 3d metals, HSE06 missed the measured gap, mostly an edge of absorption, by 0.7 eV on average, and was usually too wide."}, "notes": ["Whether the gap is direct is judged in the zone of the magnetic cell, which is twice as large as the crystal's primitive cell and folds its bands.", "Excitations within a partly filled d shell can absorb light far below this gap.", "The remaining notes are on the crystal's structure and ground state.", "r²SCAN+U can choose the wrong magnetic order, or give one to a crystal that really has none."], "structure": {"cell": {"a": 4.496, "b": 5.243, "c": 5.432, "alpha": 103.83, "beta": 97.75, "gamma": 98.6}, "sites": [["Co", "1a", 0, 0, 0], ["Fe", "1a", 0.0317, 0.369, 0.6108], ["P", "1a", 0.4172, 0.8991, 0.5319], ["P", "1a", 0.6012, 0.4642, 0.1043], ["O", "1a", 0.2368, 0.0551, 0.3836], ["O", "1a", 0.224, 0.7646, 0.6942], ["O", "1a", 0.2988, 0.3052, 0.9403], ["O", "1a", 0.5021, 0.6556, 0.3393], ["O", "1a", 0.7235, 0.065, 0.6831], ["O", "1a", 0.7804, 0.6278, 0.9597], ["O", "1a", 0.7908, 0.2941, 0.2272]], "relaxed_in": "r²SCAN+U (U = 2.3 eV on Co and 2.5 eV on Fe)", "starting_structure": "a calculated one from the Open Quantum Materials Database"}, "values": {"band_gap_eV": 3.72, "gap_type": "indirect", "least_direct_gap_eV": 3.76, "sizes_of_the_largest_moments_within_atomic_spheres_μB": {"Fe": 3.46, "Co": 2.62}}, "ground_state": {"method": "r²SCAN+U", "program": "dft", "energy_above_hull_meV_per_atom": 5, "band_gap_eV": 2.84, "magnetic_order": "antiferromagnetic"}, "run_times": {"this_property": ["HSE06 single point with band energies (22 atoms, 32 k-points, bands at 6 k-points, spin-polarised): 1.9 min on 16 vCPUs (AMD EPYC)."]}}